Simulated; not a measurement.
{"formula": "IrPt6Zn", "space_group": "C2/m", "property": "magnetic moments under pressure", "method": {"name": "r²SCAN, from cells of slightly less and more volume with the shape and atoms relaxed, at 0 K", "program": "dft", "known_error": "In our tests of r²SCAN on three strongly magnetic metals, the net moment's fall with pressure was within 12% of the measured one in two of them, but three times too small in YFe₂, and in 29 crystals whose d ln m/d ln V was 1 or more, another meta-GGA found no magnetic order in half, and typically differed by a factor of two in the rest."}, "notes": ["The values leave out spin–orbit coupling."], "caution": "The crystal's structure or ground state is in some doubt; see the notes after the results.", "structure": {"cell": {"a": 8.754, "b": 3.918, "c": 7.8, "beta": 116.7}, "sites": [["Ir", "2a", 0, 0, 0], ["Pt", "4i", 0.2461, 0, 0.8717], ["Pt", "4i", 0.2496, 0, 0.3762], ["Pt", "4i", 0.499, 0, 0.7504], ["Zn", "2c", 0, 0, 0.5]], "relaxed_in": "r²SCAN", "starting_structure": "a calculated one from the Alexandria database"}, "values": {"log_moment_slope_with_log_volume": 6.63, "hydrostatic_bulk_modulus_GPa": 260}, "ground_state": {"method": "r²SCAN", "program": "dft", "energy_above_hull_meV_per_atom": 87, "magnetic_order": "ferromagnetic", "kind_of_order_is_decided_in_this_method": false}, "notes_on_the_results": {"notes": ["With 2% less and more volume (steps of 0.02 in ln V), and the shape and atoms relaxed, in the same magnetic order, the pressure changes by +5.48 and −4.92 GPa, which is a bulk modulus of 260 GPa. Each 1% of volume changes a by 0.33%, b by 0.33% and c by 0.36%, and the angles too.", "The integral of the spin density's size, which is 0.11 μB per atom, changes by −12.27% when squeezed and by +14.26% when stretched, so d ln m/d ln V is 6.63. The net moment changes by −0.094 and +0.109 μB per formula unit.", "The remaining notes are on the crystal's structure and ground state.", "The magnetic order is undecided, since the lowest states are too close to rank with confidence. DFT often gives a metal weak moments that the real one lacks, so this one's may not be real.", "Spin–orbit coupling takes the ground state's largest spin moment from 0.31 to 0.12 μB."]}, "run_times": {"this_property": ["r²SCAN relaxation in a fixed cell, 9 runs (8 atoms, 810 k-points, spin-polarised): from 33 s to 3.8 min (both of those: 4 steps) on 16 vCPUs, summing to 11 min."]}}